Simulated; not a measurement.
{"material": "amorphous As₃₈S₆₂", "nominal_atomic_percent": {"As": 38.0, "S": 62.0}, "how_its_cells_were_made": "A learned potential (a NEP) cooled 6 melts of about 100 atoms (starting temperature 1200 K) at 0.7 K/ps, under 0.3 GPa, and another, PET-MAD, annealed them. VASP, in r²SCAN+rVV10 without spin, then relaxed each glass's atoms and volume at 0 K. The melts were cooled under a load, which was chosen to bring six trial glasses near their measured densities. So fast a quench leaves more disorder than a real glass has, and the composition may really crystallise or unmix.", "cell": "Number 3 of 6. One cell's values scatter about the glass's.", "atoms_in_the_cell": {"As": 38, "S": 62}, "structure": {"method": "A learned potential's quench, last relaxed in r²SCAN+rVV10 by our DFT code.", "cubic_cell_side_angstrom": 13.782, "positions_angstrom": {"As": [[6.09, 9.99, 5.91], [11.34, 11.98, 7.94], [11.6, 13.56, 12.51], [4.89, 9.37, 13.62], [0.92, 12.51, 7.19], [12.88, 10.6, 0.31], [4.82, 11.47, 8.41], [10.89, 9.62, 11.36], [2.03, 13.69, 2.63], [1.77, 6.24, 6.39], [12.42, 0.1, 3.63], [0.14, 0.55, 9.81], [8.16, 5.57, 12.02], [13.08, 4.36, 9.01], [11.12, 2.79, 11.6], [1.89, 10.17, 10.26], [4.99, 0.6, 13.16], [10.85, 8.73, 6.79], [8.8, 4.53, 1.12], [0.86, 4.26, 11.81], [8.7, 2.06, 7.38], [10.11, 2.23, 3.18], [6.12, 7.99, 3.07], [4.65, 2.76, 10.03], [2.5, 5.22, 0.79], [3.25, 0.65, 5.95], [1.14, 9.42, 13.16], [8.13, 5.1, 6.75], [13.59, 6.18, 1.96], [2.63, 3.82, 4.45], [9.09, 7.02, 9.22], [5.73, 2.17, 3.96], [8.62, 12.56, 6.48], [8.2, 10.84, 13.46], [9.26, 6.92, 4.17], [2.93, 7.01, 9.46], [6.66, 13.64, 10.24], [6.61, 13.02, 1.93]], "S": [[2.9, 1.52, 13.03], [4.59, 13.41, 11.16], [10.04, 10.12, 8.36], [9.75, 6.07, 13.55], [12.8, 1.73, 12.7], [11.37, 9.01, 13.52], [3.74, 3.19, 12.16], [0.28, 7.47, 5.15], [11.14, 6.99, 8.26], [3.56, 5.85, 5.07], [12.78, 5.36, 11.01], [13.14, 9.55, 2.36], [6.35, 10.4, 12.22], [1.92, 6.98, 2.11], [12.13, 2.29, 4.2], [12.76, 12.6, 10.78], [9.89, 0.87, 11.49], [13.27, 0.48, 7.58], [8.3, 8.09, 2.5], [5.34, 6.51, 1.47], [1.45, 3.81, 9.62], [0.59, 4.11, 1.41], [6.02, 7.4, 13.54], [7.51, 11.46, 4.88], [4.6, 12.71, 0.83], [4.01, 3.15, 2.79], [7.94, 13.09, 0.08], [13.26, 10.8, 7.77], [10.73, 12.05, 5.73], [1.8, 6.17, 12.58], [0.01, 0.17, 1.74], [4.87, 0.12, 4.45], [2.02, 11.39, 3.2], [10.74, 3.42, 1.34], [10.49, 0.1, 2.43], [9.47, 11.43, 11.67], [9.33, 4.93, 10.1], [8.44, 0.82, 5.49], [7.59, 5.41, 4.54], [1.98, 13.01, 9.11], [5.37, 4.92, 10.39], [0.29, 8.8, 11.15], [1.41, 0.91, 4.58], [7.76, 3.61, 13.09], [3.61, 2.84, 6.28], [8.76, 8.22, 5.99], [0.07, 10.95, 3.67], [5.56, 9.9, 2.02], [9.18, 8.15, 11.24], [11.8, 2.46, 9.42], [13.09, 5.92, 4.24], [6.62, 10.08, 8.1], [6.79, 2.08, 10.45], [2.14, 11.27, 12.22], [4.87, 6.01, 8.74], [2.6, 8.05, 7.45], [3.81, 8.82, 10.46], [4.13, 11.19, 6.29], [9.97, 3.77, 6.55], [6.83, 1.52, 2.05], [5.82, 13.53, 8.1], [6.81, 3.33, 7.17]]}}, "density": {"method": "The volume that VASP's r²SCAN+rVV10 gave after the learned potential's quench.", "known_error": "It was about 4% under the measured density in 32 chalcogenide glasses and films.", "g_per_cm3": 3.07}, "thermal_conductivity": {"method": "Calculated by the harmonic theory of Allen and Feldman, in r²SCAN+rVV10 without spin, by our plane-wave PAW DFT code. That relaxed the cell's atoms again at its volume, to 0.003 eV/Å, and found its force constants by perturbation theory, at 300 eV and Γ. They were interpolated to 4×4×4 wavevectors, with the long-ranged forces of the Born charges. A mode's diffusivity sums its couplings to the others by the heat flux, and we gave that sum's delta function a Gaussian's standard deviation of 0.56 meV, which is four spacings of the lower half of the modes. The modes have Bose–Einstein statistics, and the structure is frozen at every temperature. Anharmonicity, the long free paths of sound waves, any electrons' heat and a film's interfaces are left out.", "known_error": "It usually reads low, and it failed its check on changes. For about 35 chalcogenide glasses and films at room temperature, it gave a median of about 0.75 of the measured value, and 0.6 to 1.15 for eight in ten. Most bulk selenides read about 0.7, as did Ge₂Sb₂Te₅, the best-measured film, while one laboratory's films and two Te-rich glasses mostly read high. It followed the changes among bulk Ge–Ga–Se glasses, but among like tellurides it did worse than assuming none. Other temperatures are unchecked, and many such glasses soften or crystallise below 600 K.", "cautions": ["Some of these results are doubtful; see the notes after them."], "at_300_k_w_per_m_k": 0.193, "along_x_y_and_z_at_300_k_w_per_m_k": [0.162, 0.215, 0.201], "by_temperature_w_per_m_k": {"100 K": 0.156, "150 K": 0.174, "200 K": 0.184, "250 K": 0.189, "300 K": 0.193, "400 K": 0.196, "500 K": 0.198, "600 K": 0.199}, "notes_on_the_results": {"cautions": ["In this cell, some interpolated modes away from Γ are imaginary, and are left out."]}}, "dielectric_response": {"method": "Perturbation theory in r²SCAN+rVV10 by our DFT code, on one shifted k-point, with the ions' part from the harmonic modes at Γ. One soft mode can dominate that part in a cell.", "known_error": "These weren't checked against measurements, and defect levels in a quenched cell's gap can inflate them. In 99 chalcogenide cells the electronic constant was a median 6% above that of a method in VASP, and the static one 9%.", "electronic_dielectric_constant": 6.06, "static_dielectric_constant": 8.72, "mean_born_charges_e": {"As": 1.94, "S": -1.19}}, "run_times": ["r²SCAN+rVV10 relaxation, perturbation theory with a field and Allen–Feldman sums in our DFT code (100 atoms): 563 s on 16 vCPUs (AMD EPYC)."]}